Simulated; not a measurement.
{"formula": "MgAu6In", "space_group": "I4/mmm", "property": "relaxed structure and formation energy", "method": {"name": "r²SCAN", "program": "dft", "known_error": "On alloys and other crystals with few anions or none in our tests, it missed measured formation enthalpies by 0.05 eV per atom and volumes by 1.5% on average. Its competing phases and elements may have used any of our builds. Put on one zero, their energies agreed within 0.13 meV per atom in nine of ten, but about one magnetic run in fifty ended in another state."}, "notes": ["The values with spin–orbit coupling rest on a further run, with no atom moved. All the others leave it out.", "The hull is built from a list of measured and predicted phases of these elements, in the same method. Most of those were relaxed by a learned potential and then loosely by DFT, which in a few left the potential's cell as it was.", "In our tests the cohesive energies of 22 transition metals missed by 0.4 eV per atom on average, and a compound carries its elements' errors in proportion.", "The states at the Fermi level are averaged over about 0.1 eV.", "A label such as Au1 counts that element's sites, in the structure's order.", "The formation energy is relative to hcp Mg, fcc Au and tetragonal In."], "structure": {"cell": {"a": 5.033, "c": 11.474}, "sites": [["Mg", "2a", 0, 0, 0], ["Au", "4e", 0, 0, 0.2451], ["Au", "8g", 0, 0.5, 0.1244], ["In", "2b", 0, 0, 0.5]], "relaxed_in": "r²SCAN", "before_relaxation": {"source": "a calculated one from the Alexandria database", "space_group": "Fmmm", "cell": {"a": 6.913, "b": 7.326, "c": 11.754}, "sites": [["Mg", "4a", 0, 0, 0], ["Au", "8i", 0, 0, 0.2454], ["Au", "16j", 0.25, 0.25, 0.124], ["In", "4b", 0, 0, 0.5]]}}, "values": {"formation_energy_eV_per_atom": -0.241, "energy_above_hull_meV_per_atom": 38, "cohesive_energy_eV_per_atom": 3.32, "band_gap_eV": 0.0, "states_at_fermi_level_per_eV_per_atom": 0.33, "unenhanced_sommerfeld_coefficient_mJ_per_K2_per_mol_of_atoms": 0.78, "density_g_per_cm3": 15.09, "volume_Å3_per_atom": 18.17, "magnetic_order": "none", "formation_energy_with_spin_orbit_eV_per_atom": -0.241, "band_gap_with_spin_orbit_eV": 0.0, "states_at_fermi_level_with_spin_orbit_per_eV_per_atom": 0.34, "dimensions_of_bonding": 3, "is_polar": false, "nearest_neighbours_Å": {"Mg–Au": 2.81, "Au–Au": 2.85, "Au–In": 2.89}, "neighbours": {"Mg": "10 Au (2 at 2.81 and 8 at 2.89 Å)", "Au1": "1 Mg at 2.81 Å, 8 Au (4 at 2.87 and 4 at 2.93 Å) and 1 In at 2.92 Å", "Au2": "6 Au at 2.85 to 2.93 Å, 2 Mg at 2.89 Å and 2 In at 2.89 Å", "In": "10 Au (8 at 2.89 and 2 at 2.92 Å)"}, "shortest_distances_of_other_pairs_Å": {"Mg–In": 3.56}, "lowest_mixture_of_other_formulas": [{"formula": "Mg2Au9", "space_group": "C2/m", "share_of_atoms": 0.625, "formation_energy_eV_per_atom": -0.304, "structure_is_by_analogy": true}, {"formula": "AuIn", "space_group": "Cmcm", "share_of_atoms": 0.25, "formation_energy_eV_per_atom": -0.28, "structure_is_from": "our own calculations"}, {"formula": "MgAu10", "space_group": "C2/m", "share_of_atoms": 0.125, "formation_energy_eV_per_atom": -0.155, "structure_is_by_analogy": true}], "energy_above_that_mixture_meV_per_atom": 38}, "notes_on_the_results": {"notes": ["DFT reaches this structure both by itself and after a learned potential has taken the relaxation's first steps. No distortion of lower symmetry was looked for, except any that an order of spins or orbitals brings, so the crystal may be unstable against one.", "The crystal's relaxation began in space group Fmmm with 8 atoms in the primitive cell, and ended within 0.03 Å of the higher symmetry of space group I4/mmm.", "Another structure of this formula, one from Alexandria in space group Amm2, lies 19 meV per atom below the crystal. That structure has a formation energy of −0.260 eV per atom and 17.8 Å³ per atom, and is listed with 8 atoms in its primitive cell. On its own mesh of k-points, that structure's gap is zero in r²SCAN.", "No lower state came from starting with parallel spins."]}, "run_times": {"relaxation_and_ground_state": ["The learned potential PET-MAD, first guess at the structure, which DFT may not use (8 atoms): 35 s on 4 vCPUs (AMD EPYC).", "r²SCAN single point, 6 runs (8 atoms): from 7 s (200 k-points, light settings) to 14 s (600 k-points) on 4 vCPUs (AMD EPYC), summing to 66 s.", "r²SCAN relaxation, 5 runs (8 atoms): from 7 s (256 k-points, 6 steps) to 25 s (600 k-points, 6 steps) on 16 vCPUs, summing to 64 s.", "r²SCAN relaxation (8 atoms, 128 k-points, 5 steps): 15 s on 4 vCPUs (AMD EPYC).", "r²SCAN single point with band energies (8 atoms, 400 k-points, bands at 153 k-points): 40 s on 4 vCPUs (Intel Xeon).", "r²SCAN single point with density of states (8 atoms, 147 k-points, 1,176-point k-mesh for the density of states): 26 s on 4 vCPUs (Intel Xeon).", "r²SCAN+SOC single point with density of states (8 atoms, 147 k-points, 1,176-point k-mesh for the density of states): 14 s on 16 vCPUs (AMD EPYC).", "Together these used 33 vCPU-minutes."]}}